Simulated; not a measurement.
{"series": "A molecule parts over two of the surface's atoms (the etchant: HCl; the surface: hydroxylated tetragonal SrTiO₃(001), SrO-ended, with 3.3 OH that bridge two Sr and 3.3 lattice OH per nm²; the atoms to which its halves are drawn: Sr and OH)", "what_changes": "the proton's relay", "about": "These values are gathered from the members' own records, and the series may have further members that aren't given here. A pair of members is compared in the methods that have both. The methods disagree on it if two put it in opposite orders, each by more than any stated margin, and it's otherwise too close to tell if one is within that margin. Signs are counted likewise. A percentage is null where the mean size is within the margin. Agreement between methods doesn't show that they're right.", "quantities": [{"quantity": "the reaction energy, in eV", "methods_and_checks": ["Plane-wave PAW DFT on slabs in the DFT code, with no zero-point terms. A learned potential proposed the structures, r²SCAN+rVV10 converged them, and any other method is a single point on those. This sort of step hasn't been checked against measurements. Where 17 saddles from the same search were set against experiments, mostly for small molecules on silicon and metals, r²SCAN+rVV10's energy from the gas was off by 0.38 eV on average (70% of their mean size), and too low in 16. RPBE has no dispersion term, so can put a state that dispersion binds, as it does a large adsorbed molecule, far too high. The methods' agreement is therefore also counted without it. A relay comes back unchanged, so it can't change this energy. Any differences here only show which forms of the surface and the product each case's search found."], "members": [{"member": "H₂O", "note": "Its own record lists a doubt.", "r²SCAN+rVV10": -1.12, "HSE06-D3(BJ)": -1.25, "rev-vdW-DF2": -1.02, "RPBE": -1.05, "ωB97M-V": -1.15}, {"member": "none", "note": "Its own record lists a doubt. It's to the lowest product found. The path's own is -0.51 eV in r²SCAN+rVV10.", "r²SCAN+rVV10": -1.12, "HSE06-D3(BJ)": -1.25, "rev-vdW-DF2": -1.02, "RPBE": -1.05, "ωB97M-V": -1.15}], "agreement": {"margin": 0.03, "all methods but RPBE": {"on_each_member's_sign": {"agree": 2, "disagree": 0}, "on_each_pair's_order": {"agree": 0, "disagree": 0, "too_close_to_tell": 1}}, "all methods": {"on_each_member's_sign": {"agree": 2, "disagree": 0}, "on_each_pair's_order": {"agree": 0, "disagree": 0, "too_close_to_tell": 1}}, "HSE06-D3(BJ) against r²SCAN+rVV10": {"on_each_member's_sign": {"agree": 2, "disagree": 0}, "on_each_pair's_order": {"agree": 0, "disagree": 0, "too_close_to_tell": 1}, "mean_difference": -0.13, "mean_absolute_difference_as_percent_of_the_mean_size": 11.6, "mean_absolute_difference_in_changes_between_members_as_percent_of_their_mean_size": null}, "rev-vdW-DF2 against r²SCAN+rVV10": {"on_each_member's_sign": {"agree": 2, "disagree": 0}, "on_each_pair's_order": {"agree": 0, "disagree": 0, "too_close_to_tell": 1}, "mean_difference": 0.1, "mean_absolute_difference_as_percent_of_the_mean_size": 8.9, "mean_absolute_difference_in_changes_between_members_as_percent_of_their_mean_size": null}, "ωB97M-V against r²SCAN+rVV10": {"on_each_member's_sign": {"agree": 2, "disagree": 0}, "on_each_pair's_order": {"agree": 0, "disagree": 0, "too_close_to_tell": 1}, "mean_difference": -0.03, "mean_absolute_difference_as_percent_of_the_mean_size": 2.7, "mean_absolute_difference_in_changes_between_members_as_percent_of_their_mean_size": null}, "RPBE against r²SCAN+rVV10": {"on_each_member's_sign": {"agree": 2, "disagree": 0}, "on_each_pair's_order": {"agree": 0, "disagree": 0, "too_close_to_tell": 1}, "mean_difference": 0.07, "mean_absolute_difference_as_percent_of_the_mean_size": 6.3, "mean_absolute_difference_in_changes_between_members_as_percent_of_their_mean_size": null}}}]}